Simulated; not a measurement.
{"property": "XPS core-level shifts at a defect", "host": "4H-SiC", "formula": "SiC", "space_group": "P6_3mc", "defect": "Cl on a site of C next to an interstitial F", "symbol": "Cl_C–F_i(+2)", "charge": 2, "series": ["Core-level shifts of F in 4H-SiC", "Core-level shifts of Cl in 4H-SiC", "Core-level shifts of the host's atoms around a guest on a site of C next to an interstitial F in 4H-SiC"], "method": "Every value is calculated by DFT, and not measured, in the plane-wave PAW program VASP 6.6.1. The cell has 160 sites, on a lattice from r²SCAN in our DFT code, with one mean-value k-point, a cutoff of 410 eV and the PAW files C, Cl_GW, F and Si_GW. The start is the lowest state of this charge in an earlier search of many sites, shapes and spins, in r²SCAN and HSE06. Its relaxation is in the meta-GGA r²SCAN, as a closed shell. That state's bonds, charges and core levels are used to choose at most three atoms, within 5.5 Å of the defect. On that structure, r²SCAN, the screened hybrid HSE06 and the GGA PBEsol give each one's binding energy as the difference of two total energies (ΔSCF), without and with a whole core hole. Its electron leaves the cell, the valence electrons relax, and the atoms and the other core electrons are held. The hole has no spin, and there is no spin–orbit coupling. Such an energy holds a constant of the PAW file, so only its shift is given, from a reference in the same supercell. Our own code aligns each cell with the perfect one by its far atoms' core levels, and takes out the potential of a charged defect's images, as Kumagai and Oba's point charges (Phys. Rev. B 89, 195205) in the crystal's calculated static permittivity. Bader charges are from critic2, with the smooth valence density summed in the whole density's basins, so they can differ from all-electron ones. The warm-ups start from neutral atoms' density, which in a charged cell draws a harmless warning from VASP's mixer (BRMIX).", "definitions": "A positive shift is to a higher binding energy. It's that between two peaks of one sample, with one Fermi level, in the limit of few defects. A defect that moves the Fermi level also moves all the peaks together, which isn't counted. A charged defect's own potential is counted, with no screening by free carriers or by a nearby defect of the other sign. The initial-state part is from the Kohn–Sham core level in the ground state, and the screening part is the rest, which is negative where the electrons screen the hole better than at the reference. The final state is the one that an SCF with a closed shell reached, and there are no satellites, widths or intensities. Few atoms lie beside a dilute defect, so a shift doesn't show that its peak could be seen. A small v is a vacancy.", "lab_check": "This method missed its lab check, whose mark was a mean miss of 25%. On 36 shifts of a host's atom with one or two known bonds changed, r²SCAN's mean miss was 0.63 eV, or 56% of the measured shifts' mean size (59% in HSE06 and 52% in PBEsol). Of the 34 that were measured at 0.3 eV or more, it gave 33 the right sign and 1 almost no shift, but it gave the smaller shift of Si–H in silicon the wrong sign. All are lines of O, C, Si, Ge or As, so no metal's line was checked, and none was measured at a lone defect in a bulk crystal. They are of the same bond at a surface, at an interface or in a film, where its strain, screening and charge differ. Our shift was too large in 13 of the 14 where our defect was charged (mostly O–H), and too small in 15 of the 22 where it was neutral. On 6 shifts between two forms of a guest, mostly in heavily doped or implanted samples, r²SCAN's mean miss was 2.55 eV (89%), with every sign right. Most of that miss is from two shifts in SiO₂ between forms of opposite charge, which it made about 2.5 times too large.", "known_error": "In our tests in r²SCAN, a cell about twice as large moved 35 shifts at 16 charged defects by a mean 0.02 eV (1.5% of their mean size) and at most 0.08, and 12 shifts at 6 neutral ones by a mean 0.04 eV (6%) and at most 0.15, at a deep defect in silicon. A cutoff of 600 eV with harder PAW files for the light elements moved 20 shifts by a mean 0.01 eV (0.7%). Like atoms' core levels in the perfect cells differ by up to 0.04 eV, and mostly by under 0.01, so a shift of under 0.1 eV means little. Searching 61 defects again, with three times the random moves, found a lower state at 7 of their 183 stable charges (4%).", "notes": ["In our tests on a few gas molecules, the frozen core of this PAW file for Si made Si 2p shifts about 10% larger than all-electron ΔSCF's in PySCF with bonds to F or Cl, and about 20% with bonds to O."], "lines": [{"line": "F 1s", "atom": "F1", "which": "the defect's own F", "neighbours_in_r²SCAN": "3 Si at 1.82 to 2.16 Å, 1 Cl at 2.25 Å and 4 C at 2.31 to 2.35 Å", "Bader_charge_in_r²SCAN_e": -0.96, "against": "the line of F_C(+1) in the same crystal", "shift_eV": {"r²SCAN": -0.87, "HSE06": -0.86, "PBEsol": -0.77}, "agreement_between_methods": "The three methods agree on the sign. They span 0.10 eV, or 12% of their mean size.", "parts_in_r²SCAN_eV": {"initial_state": -0.9, "screening": 0.03}, "alignment_and_images_included_in_r²SCAN_eV": 0.43, "reference_sites_in_r²SCAN": [{"neighbours": "2 Si at 1.79 to 1.80 Å", "Bader_charge_e": -0.99}]}, {"line": "Cl 2p", "atom": "Cl2", "which": "the defect's own Cl", "neighbours_in_r²SCAN": "4 Si at 2.13 to 2.51 Å and 1 F at 2.25 Å", "Bader_charge_in_r²SCAN_e": -0.89, "against": "the line of Cl_C(+3) in the same crystal", "shift_eV": {"r²SCAN": -1.18, "HSE06": -1.18, "PBEsol": -1.11}, "agreement_between_methods": "The three methods agree on the sign. They span 0.07 eV, or 6% of their mean size.", "parts_in_r²SCAN_eV": {"initial_state": -1.31, "screening": 0.13}, "alignment_and_images_included_in_r²SCAN_eV": -0.3, "reference_sites_in_r²SCAN": [{"neighbours": "4 Si at 2.28 to 2.38 Å", "Bader_charge_e": -0.92}]}, {"line": "Si 2p", "atom": "Si4", "which": "the Si whose bonds the defect changes most, or one of several such, which is on or near a site of its own, 1.8 Å from the nearest part of the defect", "neighbours_in_r²SCAN": "1 F at 1.83 Å, 3 C at 1.85 to 1.86 Å and 1 Cl at 2.49 Å", "Bader_charge_in_r²SCAN_e": 2.74, "against": "the line of Si on the same kind of site in the perfect crystal", "shift_eV": {"r²SCAN": 1.88, "HSE06": 1.96, "PBEsol": 1.76}, "shift_from_the_mean_line_of_all_its_sites_eV": {"r²SCAN": 1.9, "HSE06": 1.98, "PBEsol": 1.78}, "agreement_between_methods": "The three methods agree on the sign. They span 0.20 eV, or 11% of their mean size.", "parts_in_r²SCAN_eV": {"initial_state": 1.86, "screening": 0.02}, "alignment_and_images_included_in_r²SCAN_eV": 0.76, "reference_sites_in_r²SCAN": [{"share": 0.5, "neighbours": "4 C at 1.88 to 1.89 Å", "Bader_charge_e": 2.74, "shift_from_the_mean_eV": -0.02}, {"is_this_atom's": true, "share": 0.5, "neighbours": "4 C at 1.89 to 1.90 Å", "Bader_charge_e": 2.73, "shift_from_the_mean_eV": 0.02}]}], "structure_in_r²SCAN": {"shape": "One F lies between the sites, with 3 Si at 1.82 to 2.16 Å, 1 Cl at 2.25 Å and 4 C at 2.31 to 2.35 Å. One Cl lies 0.43 Å from a 4-fold site of C, with 4 Si at 2.13 to 2.51 Å and 1 F at 2.25 Å. Those two atoms are 2.25 Å apart. The site of C that holds Cl is of kind 2 of 2, which has 4 Si at 1.89 Å in the perfect crystal.", "largest_force_eV_per_Å": 0.03, "triplet_above_the_closed_shell_at_this_structure_and_k_point_eV": 2.67, "nearest_and_most_shifted_atoms": {"columns": "atom, x, y and z (Å from the defect's middle), Bader charge (e), and initial-state shift (eV; C 1s, Cl 2p, F 1s and Si 2p) from its own site in the perfect crystal, or for one of the defect's own atoms from its reference", "rows": ["F1 -0.775 0.441 0.685 -0.96 -0.90", "Cl2 0.775 -0.441 -0.685 -0.89 -1.31", "Si3 -1.336 -1.267 0.385 +2.74 +1.86", "Si4 0.438 1.779 0.383 +2.74 +1.86", "Si5 2.387 -1.371 0.352 +2.74 +1.61", "Si6 -2.607 1.503 0.235 +2.74 +0.81", "Si7 0.523 -0.301 -2.864 +2.74 +1.69", "C8 -1.074 -1.258 2.222 -2.68 +0.70", "C9 0.554 1.557 2.221 -2.68 +0.72", "C10 -1.075 2.481 -0.426 -2.70 +0.59", "C11 -2.700 -0.309 -0.428 -2.70 +0.59", "Si12 0.495 -0.285 2.771 +2.71 +1.06", "C13 -2.583 1.490 2.141 -2.70 +0.60", "C14 2.096 0.623 -2.980 -2.74 +0.86", "C15 0.509 -2.122 -2.983 -2.73 +0.86", "Si16 -2.606 -0.290 2.792 +2.73 +0.63", "C17 -1.060 0.609 -2.928 -2.73 +1.04", "C18 -1.038 -2.927 -0.389 -2.70 +1.03", "C19 2.056 -1.182 2.145 -2.71 +1.11"]}, "references": {"Cl_C(+3)": "One Cl lies on a 4-fold site of C, with 4 Si at 2.28 to 2.38 Å. The site of C that holds Cl is of kind 2 of 2, which has 4 Si at 1.89 Å in the perfect crystal.", "F_C(+1)": "One F lies 0.86 Å from a 4-fold site of C, with 2 Si at 1.79 to 1.80 Å. The site of C that holds F is of kind 2 of 2, which has 4 Si at 1.89 Å in the perfect crystal."}, "primitive_cell_Å": ["3.0779 0.0000 0.0000", "-1.5390 2.6655 0.0000", "0.0000 0.0000 10.0772"], "supercell_matrix": [[0, 4, 0], [2, -1, -1], [-5, -2, 0]], "nearest_image_Å": 12.3}, "run_times": ["r²SCAN relaxation in VASP, with core levels and a triplet's single point, 3 runs (160 to 161 atoms): 345 to 634 s each on 16 vCPUs (AMD EPYC).", "r²SCAN relaxation of the perfect cell in VASP, with core levels and Bader charges (160 atoms): 369 s on 16 vCPUs (AMD EPYC).", "r²SCAN single point in VASP, and its Bader charges in critic2, 4 runs (160 to 161 atoms): 179 to 294 s each on 16 vCPUs (AMD EPYC).", "r²SCAN single points without a core hole and with each, in VASP, from a semilocal warm-up, 5 runs (160 to 161 atoms): 379 to 1,650 s each on 16 vCPUs (AMD EPYC, Intel Xeon).", "HSE06 single point without a core hole, in VASP, from a semilocal warm-up, 4 runs (160 to 161 atoms): 336 to 761 s each on 16 vCPUs (AMD EPYC, Intel Xeon).", "HSE06 single point with a core hole, in VASP, from a semilocal warm-up, 9 runs (160 to 161 atoms): 397 to 829 s each on 16 vCPUs (AMD EPYC, Intel Xeon).", "PBEsol single points without a core hole and with each, in VASP, from a semilocal warm-up, 5 runs (160 to 161 atoms): 153 to 375 s each on 16 vCPUs (AMD EPYC).", "PBEsol single point without a core hole, in VASP, from a semilocal warm-up (160 atoms): 72 s on 16 vCPUs (AMD EPYC)."]}